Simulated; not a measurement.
{"material": "perovskite CaHfO₃, as a (110) film at +2% biaxial strain", "wanted": "its permittivity, soft modes and gap, as a capacitor's dielectric", "series": ["perovskite CaMO₃, as a (110) film at +2% biaxial strain: M changes", "perovskite CaHfO₃, as a (hkl) film at +2% biaxial strain: the film's plane changes", "perovskite AHfO₃, as a (110) film at +2% biaxial strain: A changes", "perovskite CaHfO₃, as a (110) film under biaxial strain: the strain changes"], "method": "Plane-wave PAW DFT in VASP 6.6.1 (a patched build, r10), at 0 K and without spin, in a neutral periodic cell, Ca₄Hf₄O₁₂. It has a cutoff of 600 eV, mostly the GW potentials, a correction for Pulay stress, and 16 k-points, moved a quarter of a step off Γ. The learned potential PET-MAD searched for distortions from 34 shaken starts, in 2 orientations, and PBEsol relaxed its lowest minimum. Each functional relaxed the atoms and the lattice itself, and went on downhill wherever a vibration at Γ was unstable, alone or with a strain, whose stiffness was taken from the learned potential. So only distortions with this cell's period were tried. The film is a bulk cell with no surfaces, which can stretch and shear out of its plane. Its strain is counted from the stress-free cell's lattice in the same functional, made cubic at its own volume, and is positive in tension. Force constants are by central differences: along all 57 directions in PBEsol, and along the soft and polar ones (11 in r²SCAN+rVV10 and 10 in the LDA) in the others, with PBEsol's between the rest. Optical permittivities and Born charges are by perturbation theory, which VASP doesn't have for meta-GGAs. So each permittivity that is labelled r²SCAN+rVV10 has that functional's structure and forces, but PBEsol's optical part and Born charges on that structure. For fields of 1 MV/cm, the atoms are relaxed at fixed strain under the field's forces on their zero-field Born charges, with the symmetry that the field leaves. Gaps are on a finer mesh through Γ. A hybrid's is for the r²SCAN+rVV10 structure, as PBEsol's gap there plus the hybrid's change from it on a coarse mesh. The dielectric-dependent hybrid is PBE0 with its share of exact exchange set to 1 over PBEsol's mean optical permittivity there.", "definitions": "Permittivities are relative and at fixed strain, for one domain with classical ions at 0 K, and have no part from moving walls, hopping defects or carriers. a, b and c are the conventional axes of the ideal perovskite structure, as this cell deforms them. Where it shears them, values along a, b and c are along the three perpendicular directions that lie nearest to them. A mean is a third of the trace. A numerical range is for every force constant being 0.1 eV/Å² stiffer or softer, and a permittivity is given as over a value where a direction that carries a dipole is too flat to resolve. The permittivity between two fields is the change in electric displacement over the change in field, each applied to the relaxed cell. An axis's soft mode is the lowest transverse vibration that gives at least a tenth of the ions' permittivity along it, or else the one that gives most. Where several give about a tenth, a slight change in the forces can change which that is. Even with no strain, a film's plane can split equal vibrations, and so their share. A negative frequency is an imaginary one. A polar distortion is one that allows a polarisation which the ions on their ideal sites wouldn't, and may be only a dopant's off-centring. Shifts are from the nearest ideal sites, less the anions' mean shift. Their polarisation has no part from the electrons, and includes that of the atoms that move around a dopant or vacancy, which isn't ferroelectricity. Space groups hold within 0.012 Å, and coordinations are Hoppe's effective ones. A cell's framework is the bonds of the cations on Hf's sites, up to 1.3 times each one's mean length. The cell counts as its phase while it keeps most of the ideal framework's bonds, gains few others, and keeps roughly its shape, so it may be tilted, distorted, or rebuilt around a dopant.", "known_errors": ["Against measurements, where the first method is judged by marks that were set beforehand. In these checks alone, a cell with any polar distortion counts as having a 1/ε of 0, since none of the measured crystals is ferroelectric.", "1/ε of zirconates, hafnates, scandates and like perovskites at room temperature, in r²SCAN+rVV10, PBEsol and the LDA: 22 values are off by a mean 10%, 13% and 11%, or with signs −2.5%, −8% and −2.3% (mark 20%). That passes.", "1/ε between undoped oxides or their axes, in r²SCAN+rVV10, PBEsol and the LDA: 20 changes are off by 23%, 24% and 26% of their mean size (mark 50%); the sign is right in 20, 20 and 20 of 20 (mark 80%). That passes. Scored again afterwards, with each polar cell's own permittivity: 20 changes are off by 24%, 26% and 26% of their mean size; the sign is right in 20, 19 and 20 of 20.", "Anatase's soft mode under strain, with no measurement on strained rutile, in r²SCAN+rVV10, PBEsol and the LDA: 3 changes are off by 113%, 121% and 62% of their mean size (mark 50%); the sign is right in 3, 3 and 3 of 3 (mark 100%). That misses.", "The permittivity in a field has no check against measurements for such oxides.", "Undoped oxides' soft modes at room temperature, in r²SCAN+rVV10, PBEsol and the LDA: 11 values are off by a mean 17%, 27% and 15%, or with signs −14%, −27% and −9% (mark 15%). That misses.", "Lattice constants from rutile to RuO₂, IrO₂ and SnO₂, in r²SCAN+rVV10, PBEsol and the LDA: 6 changes are off by 10%, 17% and 16% of their mean size (mark 20%); the sign is right in 6, 6 and 6 of 6 (mark 100%). That passes.", "Undoped oxides' lattice constants at room temperature, in r²SCAN+rVV10, PBEsol and the LDA: 12 values are off by a mean 0.2%, 0.3% and 1.2%, or with signs −0.2%, −0.3% and −1.2% (mark 0.5%). That passes.", "Undoped oxides' optical permittivity, which for the first method is PBEsol's on its structure, in r²SCAN+rVV10, PBEsol and the LDA: 7 values are off by a mean 15%, 16% and 15%, or with signs 15%, 16% and 15% (mark 10%). That misses.", "Undoped oxides' gaps, mostly optical ones, in HSE06, the dielectric-dependent hybrid, r²SCAN+rVV10, PBEsol and the LDA: 18 values are off by a mean 8%, 6%, 29%, 42% and 40%, or with signs −2.6%, 3.0%, −29%, −42% and −40% (mark 10%); 11 changes are off by 38%, 20%, 38%, 48% and 43% of their mean size (mark 50%); the sign is right in 10, 11, 10, 9 and 10 of 11 (mark 80%). That passes.", "A ferroelectric cell's permittivity is that of one frozen domain. So a dopant or strain that makes it more polar can lower it here, and yet raise it at room temperature, by bringing the Curie point nearer. No such permittivity has a check against measurements.", "A finer k-mesh moved a soft mode's force constant by up to 0.1 eV/Å² in rutile, anatase and SrTiO₃, which is about 3% of a permittivity of 100, and 30% of one of 1,000. Equivalent axes can differ by as much. Four cases were repeated whole on finer meshes, which moved their gaps by under 1%.", "In the first 63 repeats in Quantum ESPRESSO, with other potentials, PBEsol's 1/ε differed by a median 3%. Soft crystals differed more: KTaO₃'s permittivity was about 330 here and 2,500 there, and BaO's 109 and 75.", "The learned potential slightly favours polar forms. Of the first 135 cells that were searched again from another seed, two ended lower, by 1 and 4 meV per formula unit. "], "static_permittivity_normal_to_the_film": {"r²SCAN+rVV10": 24.1, "PBEsol": 26.5, "LDA": 25.0}, "static_permittivity_along_a_b_c": {"r²SCAN+rVV10": [23.7, 23.7, 49.1], "PBEsol": [26.0, 26.0, 60.6], "LDA": [24.3, 24.3, 57.2]}, "mean_static_permittivity": {"r²SCAN+rVV10": 32.2, "PBEsol": 37.5, "LDA": 35.2}, "principal_static_permittivities": {"r²SCAN+rVV10": [23.4, 24.1, 49.1], "PBEsol": [25.5, 26.5, 60.6], "LDA": [23.6, 25.0, 57.2]}, "optical_permittivity_along_a_b_c": {"PBEsol on the r²SCAN+rVV10 structure": [4.45, 4.45, 4.42], "PBEsol": [4.45, 4.45, 4.42], "LDA": [4.48, 4.48, 4.44]}, "normal to the film": {"static_permittivity's_numerical_range": {"r²SCAN+rVV10": [23.6, 24.6], "PBEsol": [25.9, 27.2], "LDA": [24.5, 25.6]}, "permittivity_between_fields_of_±1_MV_per_cm": {"r²SCAN+rVV10": 24.0, "PBEsol": 26.5, "LDA": 25.0}, "polarisation_gained_in_each_field_uC_per_cm2": {"r²SCAN+rVV10": [2.04, 2.04], "PBEsol": [2.26, 2.26], "LDA": [2.12, 2.12]}, "energy_stored_in_each_field_J_per_cm3": {"r²SCAN+rVV10": [1.02, 1.02], "PBEsol": [1.12, 1.12], "LDA": [1.06, 1.06]}}, "soft_mode_along_a_b_c_per_cm": {"r²SCAN+rVV10": [184, 184, 88], "PBEsol": [165, 165, 80], "LDA": [169, 169, 82]}, "its_share_of_the_ions'_permittivity": {"r²SCAN+rVV10": [0.16, 0.16, 0.33], "PBEsol": [0.11, 0.11, 0.43], "LDA": [0.15, 0.15, 0.45]}, "the_cell's_lowest_and_highest_optical_vibration_per_cm": {"PBEsol": [80, 780]}, "gap_eV": {"r²SCAN+rVV10": 5.1, "PBEsol": 4.5, "LDA": 4.48, "HSE06": 6.21, "dielectric-dependent hybrid": 6.73}, "dielectric-dependent_hybrid's_share_of_exact_exchange": 0.225, "space_group": {"r²SCAN+rVV10": "Pnma", "PBEsol": "Pnma", "LDA": "Pnma"}, "a_b_c_A": {"r²SCAN+rVV10": [3.97, 3.97, 4.056], "PBEsol": [3.968, 3.968, 4.054], "LDA": [3.929, 3.929, 4.016]}, "angles_deg": {"r²SCAN+rVV10": [90.0, 90.0, 92.5], "PBEsol": [90.0, 90.0, 92.5], "LDA": [90.0, 90.0, 92.6]}, "volume_per_formula_unit_A3": {"r²SCAN+rVV10": 63.86, "PBEsol": 63.75, "LDA": 61.94}, "mean_polar_shift_of_Hf_along_a_b_c_A": {"r²SCAN+rVV10": [0.0, 0.0, 0.0], "PBEsol": [0.0, 0.0, 0.0], "LDA": [0.0, 0.0, 0.0]}, "mean_angle_at_the_anions_that_join_octahedra_deg": {"r²SCAN+rVV10": 146.5, "PBEsol": 146.2, "LDA": 145.3}, "as_a_film": {"normal_along_a_b_c": [0.71, 0.71, 0.0], "mean_stress_in_the_plane_GPa": {"r²SCAN+rVV10": 3.9, "PBEsol": 3.7, "LDA": 3.7}, "energy_over_the_stress-free_cell_meV_per_formula_unit": {"r²SCAN+rVV10": 26.8, "PBEsol": 25.2, "LDA": 26.1}}, "what_explains_them_in_r²SCAN+rVV10": {"by_element": {"Ca": {"mean_bond_A": 2.457, "shortest_bond_A": 2.331, "coordination": 6.4, "largest_shift_A": 0.31, "mean_PBEsol_born_charge_along_a_b_c_e": [2.45, 2.45, 2.37]}, "Hf": {"mean_bond_A": 2.087, "shortest_bond_A": 2.073, "coordination": 6.0, "largest_shift_A": 0.0, "mean_PBEsol_born_charge_along_a_b_c_e": [5.65, 5.65, 5.53]}, "O": {"largest_shift_A": 0.61, "mean_PBEsol_born_charge_along_a_b_c_e": [-2.7, -2.7, -2.63]}}, "framework's_bonds": {"ideal": 24, "lost": 0, "new": 0}, "valence_edge": {"over_the_mean_potential_at_the_oxygen_cores_eV": 121.44, "elements'_shares": {"O": 0.94, "Hf": 0.05}}, "conduction_edge": {"over_the_mean_potential_at_the_oxygen_cores_eV": 126.53, "elements'_shares": {"Hf": 0.84, "Ca": 0.08, "O": 0.08}}}, "changes": {"from": "perovskite CaHfO₃, as a (110) film at 0% biaxial strain", "1000 over the static permittivity normal to the film": {"r²SCAN+rVV10": 9.7, "PBEsol": 10.6, "LDA": 11.4, "methods_agree_on_the_sign": "yes"}, "1000 over the mean static permittivity": {"r²SCAN+rVV10": -4.0, "PBEsol": -4.0, "LDA": -4.2, "methods_agree_on_the_sign": "yes"}, "the permittivity between fields of ±1 MV/cm normal to the film": {"r²SCAN+rVV10": -7.3, "PBEsol": -10.4, "LDA": -9.9, "methods_agree_on_the_sign": "yes"}, "the gap, in eV": {"r²SCAN+rVV10": 0.11, "PBEsol": 0.11, "LDA": 0.12, "HSE06": 0.1, "dielectric-dependent hybrid": 0.1, "methods_agree_on_the_sign": "yes"}}, "a_further_search": "A search three times as long as the first, from another seed, ended no more than 0.5 meV per formula unit lower in PBEsol.", "r²SCAN+rVV10_structure": {"cell_A": [[3.882, 3.882, 0.0], [4.056, -4.056, 0.0], [0.0, 0.0, -8.112]], "fractional_positions": {"Ca": "0.9855 0.0517 0.5000; 0.0145 0.9483 0.0000; 0.5145 0.5517 0.5000; 0.4855 0.4483 0.0000", "Hf": "0.0000 0.5000 0.7500; 0.0000 0.5000 0.2500; 0.5000 0.0000 0.7500; 0.5000 0.0000 0.2500", "O": "0.1003 0.4627 0.5000; 0.8997 0.5373 0.0000; 0.1958 0.1997 0.8046; 0.3997 0.9627 0.5000; 0.1958 0.1997 0.1954; 0.6003 0.0373 0.0000; 0.3042 0.6997 0.8046; 0.3042 0.6997 0.1954; 0.6958 0.3003 0.6954; 0.8042 0.8003 0.6954; 0.6958 0.3003 0.3046; 0.8042 0.8003 0.3046"}}, "run_times": ["a search with the learned potential PET-MAD, 3 runs (20 atoms): 50 to 129 s each on 16 vCPUs (Intel Xeon).", "PBEsol relaxation in VASP, 5 runs (20 atoms): 111 to 239 s each on 16 vCPUs (AMD EPYC).", "PBEsol forces on displaced atoms in VASP, 4 runs (20 atoms): 417 to 664 s each on 16 vCPUs (AMD EPYC, Intel Xeon).", "r²SCAN+rVV10 relaxation in VASP, 2 runs (20 atoms): 500 to 703 s each on 16 vCPUs (AMD EPYC).", "PBEsol permittivity and Born charges by perturbation theory in VASP, 3 runs (20 atoms): 479 to 593 s each on 16 vCPUs (AMD EPYC).", "r²SCAN+rVV10 forces on displaced atoms in VASP, 5 runs (20 atoms): 543 to 804 s each on 16 vCPUs (AMD EPYC).", "r²SCAN+rVV10 relaxation under constant forces in VASP (20 atoms): 614 s on 16 vCPUs (Intel Xeon).", "r²SCAN+rVV10 levels on a fine mesh in VASP (20 atoms): 342 s on 16 vCPUs (Intel Xeon).", "PBEsol relaxation under constant forces in VASP (20 atoms): 166 s on 16 vCPUs (AMD EPYC).", "PBEsol levels on a fine mesh in VASP, 3 runs (20 atoms): 159 to 217 s each on 16 vCPUs (AMD EPYC).", "LDA relaxation in VASP, 2 runs (20 atoms): 181 to 231 s each on 16 vCPUs (AMD EPYC).", "LDA forces on displaced atoms in VASP, 3 runs (20 atoms): 153 to 441 s each on 16 vCPUs (AMD EPYC, Intel Xeon).", "LDA permittivity and Born charges by perturbation theory in VASP (20 atoms): 412 s on 16 vCPUs (AMD EPYC).", "LDA relaxation under constant forces in VASP (20 atoms): 153 s on 16 vCPUs (AMD EPYC).", "LDA levels on a fine mesh in VASP (20 atoms): 124 s on 16 vCPUs (AMD EPYC).", "HSE06 single point in VASP, 2 runs (20 atoms): 391 to 530 s each on 32 vCPUs (AMD EPYC).", "dielectric-dependent hybrid single point in VASP (20 atoms): 509 s on 32 vCPUs (AMD EPYC)."]}